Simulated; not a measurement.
{"formula": "BaCuSb2", "space_group": "P4/nmm", "property": "Mössbauer parameters", "of": {"nucleus": "121Sb"}, "method": {"name": "r²SCAN+rVV10", "program": "dft", "known_error": "In our tests its isomer shifts missed 16 measured ones by 0.5 mm/s on average, and its quadrupole couplings missed 83 measured ones of various elements, three of them Sb's, by 10% in the median."}, "notes": ["The parameters are for atoms at rest. Velocities are for the γ ray of 37.13 keV. The coupling is eQVzz, for the ground level's tabulated quadrupole moment Q of −543 mb (Stone, IAEA, INDC(NDS)-0833, 2021). A site's number counts its element's sites in the structure's order.", "The isomer shift is against InSb, from the density at the nucleus by a straight line that is fitted to the measured shifts of 16 sites. In our tests that line put InSb itself at +0.47 mm/s, and not at zero. How well it ranks similar crystals hasn't been tested.", "Spin–orbit coupling is left out, which can move the gradients at and beside Sb. In our tests it moved some heavy elements' by next to nothing, and Bi's in Bi₂Se₃ by over half."], "values": {"sites": {"Sb1": {"isomer_shift_mm_per_s": -1.56, "quadrupole_coupling_mm_per_s": 20.69, "Vzz_1e21_V_per_m2": -47.2, "asymmetry": 0, "Vzz_axis": "along c"}, "Sb2": {"isomer_shift_mm_per_s": 0.94, "quadrupole_coupling_mm_per_s": -2.36, "Vzz_1e21_V_per_m2": 5.38, "asymmetry": 0, "Vzz_axis": "along c"}}, "mean_isomer_shift_mm_per_s": -0.31}, "structure": {"origin_choice": 2, "cell": {"a": 4.465, "c": 11.453}, "sites": [["Ba", "2c", 0.25, 0.25, 0.2477], ["Cu", "2a", 0.75, 0.25, 0], ["Sb", "2b", 0.75, 0.25, 0.5], ["Sb", "2c", 0.25, 0.25, 0.8833]], "relaxed_in": "r²SCAN+rVV10", "starting_structure": "a calculated one from the Alexandria database"}, "ground_state": {"method": "r²SCAN+rVV10", "program": "dft", "energy_above_hull_meV_per_atom": 54, "magnetic_order": "none"}, "notes_on_the_results": {"notes": ["By Löwdin's projections, Sb1's valence shell holds 1.69 s and 3.37 p electrons, of which the p orbital along the axis of Vzz holds 1.43 electrons, and the two across it 0.97 each on average; Sb2's valence shell holds 1.58 s and 3.91 p electrons, of which the p orbital along the axis of Vzz holds 1.28 electrons, and the two across it 1.31 each on average. These counts move charge from anions to cations, so they compare only between sites with like neighbours, and to about 0.03 electron. In our tests such counts followed large changes of a gradient, but not always those of about 10%. In a few test crystals an s electron was worth about −19 mm/s of shift, and a p electron +1.", "The remaining notes are on the crystal's structure and ground state.", "Another structure of this formula, one from Alexandria in space group Cmcm, lies 42 meV per atom below the crystal."]}, "run_times": {"this_property": ["r²SCAN+rVV10 single point with electric field gradients, 2 runs (8 atoms): 15 s (784 k-points) and 22 s (1,620 k-points) on 16 vCPUs (Intel Xeon).", "r²SCAN+rVV10 single point (8 atoms, 384 k-points): 48 s on 4 vCPUs (Intel Xeon).", "Together these used 13 vCPU-minutes."]}}